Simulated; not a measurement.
{"formula": "Sr6ZrO8", "space_group": "Fm-3m", "property": "point defect", "of": {"defect": "Sr vacancy"}, "method": {"name": "HSE06 supercell at one k-point, with the atoms held where r²SCAN left them after a search in PBEsol, and corrected for its size", "program": "VASP 6.6.1, with our DFT code for the band gap and the permittivities, and pydefect 0.10.1 for the correction", "known_error": "This sort of defect wasn't checked systematically, but donors' levels deeper than 0.1 eV were 0.3 eV from measured ones on average, and anion vacancies' 0.5 eV; it binds localised holes less deeply than our study in r²SCAN, by up to 2 eV in the widest gaps."}, "notes": ["At a charge of 0 or above, the vacancy's holes can bond the anions around it in many ways. So further starting structures brought those anions together, or moved one towards the empty site. The most promising new structures, if any, were also relaxed in r²SCAN, and count where it finds them clearly lower. A still lower one isn't ruled out.", "Only the nearest neighbours are listed, so longer bonds may be left out.", "The remaining notes are on the crystal's structure and ground state.", "The gap in r²SCAN is typically 20 to 30% too narrow, by our tests."], "caution": "Some of these results are doubtful; see the notes after them.", "values": {"host_band_gap_eV": 5.3, "stable_charges": null, "transition_levels": [{"charges": "+1/0", "above_valence_band_eV": null, "below_conduction_band_eV": null}, {"charges": "0/-1", "above_valence_band_eV": null, "below_conduction_band_eV": null}, {"charges": "-1/-2", "above_valence_band_eV": 1.11, "below_conduction_band_eV": 4.19}]}, "structure": {"cell": {"a": 10.145}, "sites": [["Sr", "24d", 0, 0.25, 0.25], ["Zr", "4a", 0, 0, 0], ["O", "8c", 0.25, 0.25, 0.25], ["O", "24e", 0.211, 0, 0]], "relaxed_in": "r²SCAN", "starting_structure": "a calculated one from the Alexandria database"}, "ground_state": {"method": "r²SCAN", "program": "our DFT code", "energy_above_hull_meV_per_atom": 19, "magnetic_order": "none"}, "notes_on_the_results": {"notes": ["Charges from +2 to −2 were calculated, in a supercell of 60 atoms whose images lie 10.1 Å apart. There, at one mean-value k-point, away from Γ, VASP relaxed 30 defect structures with PBEsol, and then, with r²SCAN, the best at each charge that the defect held. A relaxation stops, often at its first step in the second functional, once it is predicted to gain under 4 meV more in the first or 8 meV in the second, and that gain is counted. One that runs out of steps may have up to 50 meV left. The size correction (after Kumagai and Oba) uses a static permittivity of 13.7.", "VASP then ran HSE06 on five of the defect's structures and on the perfect cell, with the atoms held. Those are the states that were stable in r²SCAN or might become so, and the hybrid hasn't tested any other charge. The valence-band top is the perfect cell's highest level, moved by r²SCAN's step from its k-point to the true top, and the gap of 5.3 eV is HSE06's by our DFT code.", "The study in r²SCAN has these doubts. The closed shell at a charge of 0 came out unstable beside a stable open one, from whose structure it wasn't started. So a lower form or spin of it may have been missed, and its energy and levels aren't settled. By this method a hole also traps itself in the perfect crystal, by 0.62 eV, so no more than the rest of its depth binds it to the defect. The hybrid ran only on its structures, so a level beside a charge of 0 isn't settled here either.", "As the Fermi level rises through the gap, the defect's charge seems to go from +1 to 0, then −1, then −2. (+1/0) isn't settled, and came out 0.76 eV above the valence-band top and 4.54 eV below the conduction-band bottom. (0/−1) isn't settled, and came out 1.00 eV above the valence-band top and 4.30 eV below the conduction-band bottom. (−1/−2) lies 1.11 eV above the valence-band top and 4.19 eV below the conduction-band bottom.", "Counting from the valence-band top, the study from r²SCAN's energies, in the same gap, has (+1/−1) unsettled at 0.70 eV; (−1/−2) at 1.55 eV. That study's energy at a charge of −1 isn't plain r²SCAN's, whose self-interaction tends to spread a carrier. The trapped hole's energy is taken from its orbital, as calculated in the same structure without that carrier. Not all of that study's levels are settled.", "At a charge of −2, its 6 nearest O (at first 2.54 to 2.57 Å away) move about 0.15 Å outwards. At a charge of −1, with one unpaired electron and 77% of the atoms' spin on one O, its 6 nearest O (at first 2.54 to 2.57 Å away) move about 0.15 Å outwards. At a charge of 0, one O atom nearby moves 1.8 Å, and then has 1 O at 1.50 Å. At a charge of +1, with one unpaired electron and 83% of the atoms' spin on three O, one O atom nearby moves 1.8 Å, and then has 1 O at 1.45 Å.", "At a charge of +1, HSE06 leaves a force of 0.9 eV/Å, net of any in the perfect cell, on an atom, so that state might gain up to some tenths of an eV by relaxing. With self-interaction taken out, the study in r²SCAN traps a hole 1.55 eV from the valence-band top, at a charge of −1. Methods can differ by half an eV or more on such a carrier, even on one structure.", "HSE06 often makes so wide a gap too narrow, by a few tenths of an eV or, in the widest, by over 2 eV, so levels may lie further from one edge or both than is given, and one just inside the true gap may be missed."]}, "run_times": {"this_property": ["Our DFT code, r²SCAN single point (15 atoms, 4×4×4 k-mesh): 7 s on 4 vCPUs (Intel Xeon 6975P-C).", "Our DFT code, HSE06 single point with band energies (15 atoms, 3×3×3 k-mesh, bands at 1 k-point): 19 s on 16 vCPUs (AMD EPYC).", "Our DFT code, r²SCAN single point with band energies (15 atoms, 4×4×4 k-mesh, bands at 4 k-points): 6 s on 4 vCPUs (Intel Xeon).", "Our DFT code, r²SCAN DFPT Γ-point phonons, permittivity and Born charges with their ground state (15 atoms, 4×4×4 k-mesh, further k-points of its own for the field's response): 73 s on 4 vCPUs (AMD EPYC 9R45).", "pydefect, finite-size charge corrections, 38 runs: 2 to 3 s each on 4 vCPUs, summing to 79 s.", "Its runs, timed or not, include those on the perfect crystal, and the semilocal search for the defect's structures."]}}